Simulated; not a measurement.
{"formula": "Ru2SnP", "space_group": "Pmmn", "property": "Mössbauer parameters", "of": {"nucleus": "99Ru"}, "method": {"name": "r²SCAN", "program": "dft", "known_error": "In our tests its isomer shifts missed 11 measured ones by 0.06 mm/s on average, of a range of 1.9."}, "notes": ["The parameters are for atoms at rest. Velocities are for the γ ray of 89.4 keV. The coupling is eQVzz, for the excited level's tabulated quadrupole moment Q of +231 mb (Stone, IAEA, INDC(NDS)-0833, 2021).", "The isomer shift is against Ru metal, from the density at the nucleus by a straight line that is fitted to the measured shifts of 11 sites. Four of those are complex ions, which we calculated in salts of our own choice. We haven't compared this nucleus's calculated couplings with measured ones.", "Spin–orbit coupling is left out, which can move the gradients at and beside Sn. In our tests it moved some heavy elements' by next to nothing, and Bi's in Bi₂Se₃ by over half."], "structure": {"origin_choice": 2, "cell": {"a": 3.464, "b": 5.766, "c": 6.461}, "sites": [["Ru", "4e", 0.25, 0.0067, 0.1873], ["Sn", "2a", 0.25, 0.25, 0.5596], ["P", "2b", 0.25, 0.75, 0.9076]], "relaxed_in": "r²SCAN", "starting_structure": "a guess, made by putting other elements into another crystal's structure, and relaxing or resizing it with learned potentials"}, "values": {"sites": {"Ru": {"isomer_shift_mm_per_s": -0.53, "quadrupole_coupling_mm_per_s": 0.44, "Vzz_1e21_V_per_m2": 5.66, "asymmetry": 0.54, "Vzz_axis": "along a"}}}, "ground_state": {"method": "r²SCAN", "program": "dft", "energy_above_hull_meV_per_atom": 0, "magnetic_order": "none"}, "notes_on_the_results": {"notes": ["By Löwdin's projections, Ru's d orbitals hold 7.54 electrons, and dxy + dx²−y² − (dxz + dyz)/2 − dz² is −0.03, with z along the axis of Vzz. These counts move charge from anions to cations, so they compare only between sites with like neighbours, and to about 0.03 electron. A positive imbalance makes Vzz more positive, but uneven p orbitals, which aren't counted, often outweigh it."]}, "run_times": {"this_property": ["r²SCAN single point with electric field gradients, 2 runs (8 atoms): 13 s (1,440 k-points) and 22 s (3,060 k-points) on 16 vCPUs (AMD EPYC).", "r²SCAN single point (8 atoms, 720 k-points): 24 s on 4 vCPUs (AMD EPYC).", "Together these used 11 vCPU-minutes."]}}